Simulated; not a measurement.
{"formula": "Y2Ru3PtSi4", "space_group": "P-4m2", "property": "electric field gradients and quadrupole couplings", "method": {"name": "r²SCAN", "program": "dft", "known_error": "These runs use's own PAW data, which differ from the ground state's."}, "notes": ["The gradients are for atoms at rest. Vzz is the tensor's principal value of largest size. A coupling is the size of eQVzz/h, for the isotope's tabulated quadrupole moment Q (Stone, IAEA, INDC(NDS)-0833, 2021). A site's number counts its element's sites in the structure's order.", "Spin–orbit coupling is left out, which can move the gradients at and beside Pt. In our tests it moved some heavy elements' by next to nothing, and Bi's in Bi₂Se₃ by over half.", "We haven't compared a gradient at Pt with measurement, so the known error doesn't cover it."], "caution": "Some of these results are doubtful; see the notes after them.", "structure": {"cell": {"a": 4.114, "c": 9.775}, "sites": [["Y", "2g", 0, 0.5, 0.2427], ["Ru", "1a", 0, 0, 0], ["Ru", "1b", 0.5, 0.5, 0], ["Ru", "1c", 0.5, 0.5, 0.5], ["Pt", "1d", 0, 0, 0.5], ["Si", "2g", 0, 0.5, 0.6294], ["Si", "2g", 0, 0.5, 0.8827]], "relaxed_in": "r²SCAN", "starting_structure": "a guess, made by putting other elements into another crystal's structure, and relaxing or resizing it with learned potentials"}, "values": {"sites": {"Y": {"Vzz_1e21_V_per_m2": -6.04, "asymmetry": 0.06}, "Ru1": {"Vzz_1e21_V_per_m2": 8.22, "asymmetry": 0.0, "isotope": "101Ru", "quadrupole_coupling_size_MHz": 91.4, "highest_NQR_line_MHz": 27.4}, "Ru2": {"Vzz_1e21_V_per_m2": 8.28, "asymmetry": 0.0, "isotope": "101Ru", "quadrupole_coupling_size_MHz": 92.1, "highest_NQR_line_MHz": 27.6}, "Ru3": {"Vzz_1e21_V_per_m2": -6.39, "asymmetry": 0.0, "isotope": "101Ru", "quadrupole_coupling_size_MHz": 71.1, "highest_NQR_line_MHz": 21.3}, "Pt": {"Vzz_1e21_V_per_m2": 0.85, "asymmetry": 0.0, "Vzz_axis": "along c"}, "Si1": {"Vzz_1e21_V_per_m2": -1.28, "asymmetry": 0.86}, "Si2": {"Vzz_1e21_V_per_m2": 2.44, "asymmetry": 0.03}}}, "ground_state": {"method": "r²SCAN", "program": "dft", "energy_above_hull_meV_per_atom": 0, "magnetic_order": "none"}, "notes_on_the_results": {"notes": ["At Pt, a coarser mesh of k-points changes the gradient by 13%.", "By Löwdin's projections in the DFT code, Pt's d orbitals hold 8.91 electrons, and dxy + dx²−y² − (dxz + dyz)/2 − dz² is −0.10, with z along the axis of Vzz. These counts move charge from anions to cations, so they compare only between sites with like neighbours, and to about 0.03 electron. A positive imbalance makes Vzz more positive, but uneven p orbitals, which aren't counted, often outweigh it.", "The gradient at Pt is what is left of large parts that cancel.", "At Y, Ru1, Ru2, Ru3, Si1 and Si2, a coarser mesh of k-points may change the gradient by up to a quarter, or by 0.04 × 10²¹ V/m² where it is small.", "Where the asymmetry is near 1, Vzz's sign and axis say little."]}, "run_times": {"this_property": ["r²SCAN single point with electric field gradients (10 atoms, 2,352 k-points): 72 s on 4 vCPUs (Intel Xeon).", "r²SCAN single point with electric field gradients on a coarser k-mesh as a check (10 atoms, 1,152 k-points): 77 s on 4 vCPUs (Intel Xeon).", "r²SCAN single point (10 atoms, 576 k-points): 34 s on 4 vCPUs (AMD EPYC).", "Together these used 12 vCPU-minutes."]}}